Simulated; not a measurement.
{"formula": "Mg3MoN4", "space_group": "Pmn2_1", "property": "lattice thermal conductivity", "of": {"temperature_K": 300}, "method": {"name": "the phonons' Boltzmann equation with three-phonon, four-phonon and isotope scattering, and wave-like tunnelling between branches, on forces from r²SCAN", "program": "The DFT code, phono3py 4.13 and FourPhonon 1.3, with our own scripts for the force constants", "known_error": "In our test of r²SCAN near 300 K on 44 crystals that are bonded in three dimensions, it lay typically 13% above single crystals' measured values and 50% above polycrystals', and one in ten was off by a factor of 2."}, "notes": ["The crystal is taken as perfectly ordered, and any mixing of its elements on one kind of site, as in a solid solution, would usually lower the conductivity, and greatly if their masses differ widely.", "The conductivity is a mean over directions, for the perfect lattice as it is at 0 K, whether or not that survives to this temperature.", "The force constants were fitted to the forces in 86 randomly displaced supercells, with Born charges found by perturbation theory with r²SCAN.", "The strongest bonds set the cubic forces' share, which says little of a loosely held atom.", "The carriers' medians are weighted by the heat that each mode carries, and that of the free path needn't be the product of the other two. These medians follow whichever modes still carry the heat, so more scattering can raise them.", "Branches are counted from the lowest at each wavevector.", "The phonons' mesh has 441 wavevectors, and a listed mode's share of the heat is that of all its equivalent wavevectors together. The modes nearest Γ also stand for the longer waves that the mesh misses, so their shares, and those of the lowest frequencies, depend on the mesh.", "Tunnelling between branches is in the conductivity, and is left out of the shares of the heat and of the medians.", "The grains' walls are taken to scatter every phonon. The values by axis within one grain have the bulk crystal's tunnelling.", "An element's sites are numbered in the order in which the structure lists them.", "Wavevectors q are in the reciprocal axes of the conventional cell.", "The remaining notes are on the crystal's structure and ground state.", "The gap in r²SCAN is typically 20 to 30% too narrow, by our tests."], "caution": "The crystal's structure or ground state is in some doubt; see the notes after the results.", "values": {"conductivity_W_per_m_K": 40, "conductivity_by_axis_W_per_m_K": {"a": 41, "b": 34, "c": 43}, "isotopically_pure_conductivity_W_per_m_K": 43, "conductivity_in_100_nm_grains_W_per_m_K": 17, "conductivity_by_axis_within_one_100_nm_grain_W_per_m_K": {"a": 17, "b": 13, "c": 22}, "frequency_below_which_heat_is_carried_in_100_nm_grains_cm-1": {"50%": 131, "90%": 278}, "percent_of_heat_by_the_lowest_three_branches_in_100_nm_grains": 57, "lattice_thermal_diffusivity_mm2_per_s": 17, "isochoric_heat_capacity_MJ_per_m3_K": 2.29, "heat_carriers": {"median_free_path_nm": 150, "median_speed_km_per_s": 4.0, "median_lifetime_ps": 33, "percent_of_heat_capacity_that_carries_half_the_heat": 1.3}, "frequency_below_which_heat_is_carried_cm-1": {"50%": 89, "90%": 215}, "percent_of_heat_by_frequency_cm-1": {"0 to 50": 19, "50 to 100": 39, "100 to 150": 23, "150 to 200": 8, "200 to 250": 5, "250 to 300": 4, "over 300": 3}, "percent_of_heat_by_branch": {"1": 25, "2": 30, "3": 23, "4": 4, "5": 2, "6": 1, "7 to 48": 14}, "modes_that_carry_the_most_heat": [{"branch": 3, "at": "q = (1/7, 1/7, 1/9)", "equivalent_wavevectors": 8, "frequency_cm-1": 98, "speed_km_per_s": 7.2, "lifetime_ps": 33, "percent_of_heat": 2.2}, {"branch": 2, "at": "q = (1/7, 1/7, 1/9)", "equivalent_wavevectors": 8, "frequency_cm-1": 54, "speed_km_per_s": 4.2, "lifetime_ps": 96, "percent_of_heat": 2.2}, {"branch": 3, "at": "q = (1/7, 0, 0)", "equivalent_wavevectors": 2, "frequency_cm-1": 55, "speed_km_per_s": 7.6, "lifetime_ps": 95, "percent_of_heat": 2.2}, {"branch": 3, "at": "q = (0, 1/7, 0)", "equivalent_wavevectors": 2, "frequency_cm-1": 63, "speed_km_per_s": 7.6, "lifetime_ps": 78, "percent_of_heat": 2.2}, {"branch": 2, "at": "q = (1/7, 0, 0)", "equivalent_wavevectors": 2, "frequency_cm-1": 33, "speed_km_per_s": 4.7, "lifetime_ps": 220, "percent_of_heat": 2.0}, {"branch": 3, "at": "q = (1/7, 0, 1/9)", "equivalent_wavevectors": 4, "frequency_cm-1": 76, "speed_km_per_s": 7.5, "lifetime_ps": 50, "percent_of_heat": 2.0}, {"branch": 3, "at": "q = (0, 1/7, 1/9)", "equivalent_wavevectors": 4, "frequency_cm-1": 82, "speed_km_per_s": 7.4, "lifetime_ps": 46, "percent_of_heat": 1.9}, {"branch": 3, "at": "q = (0, 0, 1/9)", "equivalent_wavevectors": 2, "frequency_cm-1": 52, "speed_km_per_s": 7.2, "lifetime_ps": 89, "percent_of_heat": 1.9}], "heat_capacity_weighted_anharmonic_linewidth_percent_of_frequency": 0.65, "cubic_forces_at_classical_thermal_displacements_percent_of_harmonic": 15, "four_phonon_percent_of_heat_carrying_phonons_scattering": 2, "tunnelling_percent_of_conductivity": 1}, "structure": {"cell": {"a": 6.726, "b": 5.816, "c": 5.229}, "sites": [["Mg", "2a", 0, 0.1612, 0], ["Mg", "4b", 0.2476, 0.3309, 0.4993], ["Mo", "2a", 0, 0.8293, 0.4906], ["N", "2a", 0, 0.1351, 0.5969], ["N", "2a", 0, 0.8266, 0.1381], ["N", "4b", 0.2305, 0.6774, 0.5976]], "relaxed_in": "r²SCAN", "starting_structure": "a calculated one from the Materials Project"}, "ground_state": {"method": "r²SCAN", "program": "dft", "energy_above_hull_meV_per_atom": 0, "magnetic_order": "none"}, "notes_on_the_results": {"notes": ["The conductivity would be 2% higher without four-phonon scattering, and 1% lower in the relaxation-time approximation.", "Our own correction for the longest sound waves, which phono3py's mesh samples poorly, gives 14% of the conductivity.", "By the fitted force constants, the lowest optical mode at Γ is 150 cm⁻¹, moving the atoms mostly along a, with 53% of its kinetic energy on Mo, 25% on Mg (19% on Mg1) and 23% on N (20% on N3); and the lowest mode of the waves that double the cell, at q = (0, 1/2, 0), is 88 cm⁻¹, moving the atoms mostly along a, with 45% of its kinetic energy on Mo, 31% on Mg (18% on Mg2 and 13% on Mg1) and 24% on N (13% on N3).", "A separate calculation of its harmonic spectrum, by frozen waves, found no imaginary mode at its own wavevectors.", "The remaining notes are on the crystal's structure and ground state.", "Learned potentials relaxed some other structures of this formula and put them higher, and DFT didn't calculate them, so one may still be lower."]}, "run_times": {"this_property": ["Drawing of randomly displaced supercells: 2 s on 4 vCPUs (Intel Xeon).", "r²SCAN single point, 58 runs: from 7 s (64 atoms, 6 k-points) to 16 s (64 atoms, 2×2×2 k-mesh) on 16 vCPUs (AMD EPYC), summing to 11 min.", "r²SCAN single point, 32 runs: from 12 s (48 atoms, 6 k-points) to 27 s (80 atoms, 3 k-points) on 4 vCPUs (AMD EPYC), summing to 10 min.", "r²SCAN DFPT permittivity and Born charges with their ground state (16 atoms, 48 k-points, further k-points of its own for the field's response): 12 s on 16 vCPUs (AMD EPYC).", "phono3py and FourPhonon, phonon Boltzmann transport with three-phonon scattering and randomly sampled four-phonon processes, after a fit of force constants to given forces (16 atoms, 441 three-phonon q-points): 4.5 min on 16 vCPUs (AMD EPYC).", "Together these used 4.8 vCPU-hours."]}}